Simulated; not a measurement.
{"formula": "YNbPd2Sn2", "space_group": "Pmn2_1", "property": "Bader charges", "method": {"name": "r²SCAN, with Bader's analysis of the density", "program": "our DFT code", "known_error": "In our tests on over 100 crystals, our DFT code's and VASP's mean charges of an element differed by 0.01 e in the median, and by about 0.3 e at most, in perchlorates, where our DFT code's match a calculation with all the electrons."}, "notes": ["Sites are numbered by element in the order of the structure's list, and are given only where an element's atoms differ by 0.05 e or more.", "A Bader charge is not an oxidation state: in a salt it's usually smaller, and in an alloy it also counts how the atoms share the space.", "Our own script averages the atoms' charges, and gives any maximum of the density on a bond between two like atoms of a non-metal or metalloid to those atoms.", "The values leave out spin–orbit coupling.", "The remaining notes are on the crystal's structure and ground state.", "In an intermetallic compound, boride, carbide or silicide of a transition metal, the gap in r²SCAN can be too wide as well as too narrow."], "structure": {"cell": {"a": 4.498, "b": 9.052, "c": 6.425}, "sites": [["Y", "2a", 0, 0.1219, 0], ["Nb", "2a", 0, 0.6238, 0.0054], ["Pd", "2a", 0, 0.3886, 0.2633], ["Pd", "2a", 0, 0.8554, 0.2385], ["Sn", "2a", 0, 0.1334, 0.4929], ["Sn", "2a", 0, 0.6206, 0.5158]], "relaxed_in": "r²SCAN", "starting_structure": "a calculated one from the Open Quantum Materials Database"}, "values": {"mean_charges_e": {"Y": 1.7, "Nb": 1.29, "Pd": -1.31, "Sn": -0.18}, "charges_of_unlike_sites_e": {"Pd1": -1.28, "Pd2": -1.34, "Sn1": -0.31, "Sn2": -0.05}, "mean_basin_volumes_Å3": {"Y": 15.7, "Nb": 16.8, "Pd": 23.1, "Sn": 26.0}}, "ground_state": {"method": "r²SCAN", "program": "our DFT code", "energy_above_hull_meV_per_atom": 30, "magnetic_order": "none"}, "run_times": {"this_property": ["Our DFT code, r²SCAN single point with Bader charges (12 atoms, 140 k-points): 58 s on 4 vCPUs (AMD EPYC)."]}}